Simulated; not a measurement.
{"formula": "CuInSeS", "space_group": "Cc", "property": "electronic permittivity and Born charges", "method": {"name": "HSE06 perturbation theory, with the ions held, on the structure from r²SCAN", "program": "dft", "known_error": "In our tests of HSE06 on 19 crystals without moments, the electronic permittivity was typically 2% from the measured one, and at worst 35% too low."}, "notes": ["The structure's stability wasn't tested in HSE06.", "The remaining notes are on the crystal's structure and ground state.", "r²SCAN puts Cu's and Ag's filled d levels too high, so such a compound's gap is typically 0.6 to 1.1 eV too narrow, and can close."], "caution": "Some of these results are doubtful; see the notes after them.", "structure": {"cell": {"a": 8.006, "b": 8.007, "c": 6.958, "beta": 125.06}, "sites": [["Cu", "4a", 0, 0.1088, 0], ["In", "4a", 0.0193, 0.3709, 0.4992], ["Se", "4a", 0.3713, 0.1419, 0.2489], ["S", "4a", 0.401, 0.3873, 0.7497]], "relaxed_in": "r²SCAN", "starting_structure": "a calculated one from the Open Quantum Materials Database"}, "values": {"electronic_permittivity": null, "refractive_index": null, "principal_refractive_indices": null, "birefringence": null, "reflectance_below_the_gap": null, "electronic_polarisability_Å3_per_formula_unit": null, "electronic_permittivity_tensor": null, "born_charges_e": null}, "ground_state": {"method": "r²SCAN", "program": "dft", "energy_above_hull_meV_per_atom": 2, "magnetic_order": "none"}, "notes_on_the_results": {"notes": ["The numbers that follow are only as calculated, and are too unsure to count as results. The response to a field didn't converge with the k-points of our usual mesh, and no finer one was run.", "Electronic permittivity ε∞, with the ions held: 7.17 along b, and from 7.11 to 7.25 in the plane of a and c, with a mean of 7.18. Well below the gap and above the vibrations, the mean gives a refractive index of 2.679, and the birefringence is 0.026.", "Born charges in e, as means over directions: Cu +0.94, In +2.89, Se −1.77 (principal values −2.37, −1.60 and −1.35), S −2.05 (principal values −2.84, −1.86 and −1.47).", "Where the gap without exact exchange is narrow or closed, as it is here, HSE06's electronic permittivity can be far off."]}, "run_times": {"this_property": ["HSE06 single point (8 atoms, 48 k-points): 24 s on 16 vCPUs (AMD EPYC).", "HSE06 DFPT permittivity and Born charges with their ground state (8 atoms, 48 k-points): 17 min on 16 vCPUs (AMD EPYC).", "Together these used 4.6 vCPU-hours."]}}